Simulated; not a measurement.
{"property": "adsorption energy beyond DFT", "adsorbate": "MoO2Cl2", "adsorbate_name": "dichlorodioxomolybdenum", "adsorbate_formula": "Cl2MoO2", "surface": "bare W(110)", "series": ["Adsorption of compounds of Mo on bare W(110), changing the ligands", "Adsorption of MoO2Cl2 on the close-packed faces of bare metals, changing the metal", "Adsorption of MoO2Cl2 on the metals, nitrides and oxides that meet in selective deposition, changing the surface"], "definition": "The energy of the slab with one adsorbate, less those of the relaxed clean slab and the free adsorbate, so that a negative one means binding. It has no zero-point, thermal or spin–orbit term.", "slab": "The slab was cut from the bulk crystal, with 4 atomic layers. The lowest 2 are held at the bulk's places. Its cell has 64 W, and one adsorbate on one side, which is 0.88 per nm².", "structures": "A value beyond DFT is from single points on r²SCAN+rVV10's lattice and structures, and not at its own minimum. The structure with the adsorbate is the lowest found in which it stays whole, from poses that learned potentials proposed. Its Mo is bonded to 2 W of the surface; 1 of its O is bonded to 2 W of the surface; 1 of its O is bonded to 3 W of the surface; 1 of its Cl is bonded to 2 W of the surface.", "methods": {"RPA": "Exact exchange and the RPA's correlation on PBEsol's orbitals, with PAW, cutoffs of 570 eV for the orbitals and 200 eV for the response, and the DFT code's own corrections for that cutoff and for the mesh. It takes the whole slab, without spin, in a cell 24 Å high, with a shifted 2×2 mesh, and the free adsorbate in a box. The slab has Fermi–Dirac smearing of 0.1 eV.", "the functionals": "Plane-wave PAW DFT, with a dipole correction and Gaussian smearing of 0.2 eV, extrapolated to none. r²SCAN+rVV10 relaxed the slabs at a cutoff of 570 eV with a Γ-centred 3×3 mesh. rev-vdW-DF2 and vdW-DF2 each relaxed the lowest structure and its references again, with no search of its own (so a looser form may be lower in it) and with the slab scaled to its own lattice, at 510 eV (570 for vdW-DF2). The free adsorbate is in a box, at Γ with 0.01 eV of smearing. The DFT code's cutoffs are the middle of a smooth edge, and its single points have its search for lower electronic states. The slab's runs have no spin, and that with the adsorbate was tested for a magnetic state."}, "known_errors": {"beyond DFT": "This sort of face and adsorbate is unchecked against measurements. Against 16 measured energies of NH₃ and small organic molecules on Cu, Ag, Au and Pt, RPA erred by 0.12 eV (18%) on average, and missed our marks for changes between like cases; r²SCAN+rVV10 erred by 0.22 eV (31%) in the same cases. In tests of convergence alone, a finer mesh or a higher response cutoff moved the RPA by 0.01 eV (1%) on average.", "the functionals": "Against 16 measured energies of NH₃ and small organic molecules on Cu, Ag, Au and Pt, r²SCAN+rVV10 failed our check. It missed them by 0.22 eV on average (31% of their mean), always binding too strongly, and changes between like cases by 0.22 eV (42%). The other methods' errors in the energies were 11% in rev-vdW-DF2, 34% in vdW-DF2 and 55% in RPBE (4 cases). None of those adsorbates had Cl or Mo. Against the RPA on its own structures, on Cu, Ru, Mo and TiN, r²SCAN+rVV10 bound molecules more strongly by 0.42 eV on average (44%, in 38 cases), and atoms and radicals by 0.45 eV (12%, in 17). rev-vdW-DF2 did so by 21% and 13%. In 70 random cases, two searches that were at least as thorough as this one differed by over 0.05 eV in five (by up to 1.2 eV, or about 50%), and in a sixth only one of them found a minimum with the molecule whole. So a lower structure is missed in a few per cent or more. In 25 cases, 1.3 to 2 times the area moved the energy by 0.02 eV on average (1%), and 0.19 at most. On ten metallic faces two more held layers moved CO's and O's energies by 0.06 eV on average (2%), and by 0.13 at most."}, "notes": ["In r²SCAN+rVV10 the search also met a lower product of a reaction, so the whole adsorbate is at best metastable."], "doubts": ["Some of these results are doubtful; see the notes after them."], "adsorption_energy_eV": {"RPA": -4.85, "r²SCAN+rVV10": -5.19, "rev-vdW-DF2": -4.6}, "agreement": "All the methods agree on the sign.", "structure": {"about": "In Å, from the slab's nearest atom, with z along the outward normal.", "cell_ang": [[10.951, 0.0, 0.0], [-3.65, 10.325, 0.0], [0.0, 0.0, 28.0]], "adsorbate": ["Mo 0.85 2.76 1.87", "O -0.59 4.17 1.26", "O -0.47 1.27 1.56", "Cl 2.12 1.55 3.36", "Cl 2.18 5.01 2.21"], "nearest_atoms_of_the_slab": ["W 0.00 0.00 0.00", "W -1.87 5.15 -0.06", "W -1.01 2.51 -0.06", "W 0.92 5.15 0.00", "W 1.93 2.53 -0.21", "W 3.65 5.11 -0.09", "W -2.79 -0.04 -0.15", "W 0.00 3.84 -2.26", "W 2.73 7.71 -0.14", "W -3.70 2.54 -0.13", "W 2.76 -0.04 -0.10", "W 0.00 7.73 -0.12"]}, "notes_on_the_results": {"doubts": ["The RPA's value includes a correction of +0.45 eV for its mesh, which may be too coarse.", "It counts as whole, but has 2 Mo–O bonds stretched by over 18%, and so has gone part of the way to a reaction."]}, "run_times": ["the RPA on PBEsol's orbitals, in the DFT code, 2 runs (64 to 69 atoms): 236 to 253 s each on one H200.", "the RPA on PBEsol's orbitals, for the free adsorbate, in the DFT code (5 atoms): 26 s on one H200."]}